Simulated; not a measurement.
{"formula": "LiScP2O7", "space_group": "P2_1", "property": "spin–orbit splittings at the band edges", "method": {"name": "r²SCAN with spin–orbit coupling", "program": "dft", "known_error": "In our tests on 11 semiconductors with no atom heavier than tellurium, r²SCAN's split-off energies were typically 5% under the measured ones (in Carrier and Wei, arXiv:cond-mat/0403409), while its gaps are usually too narrow, and its spin splittings have had only one test against measurement (Sakano et al., arXiv:1205.3005)."}, "notes": ["The bands, and so the gap, were made self-consistent with spin–orbit coupling, with no atom moved.", "Coordinates of k are in the reciprocal axes of the conventional cell.", "The remaining notes are on the crystal's structure and ground state.", "The gap in r²SCAN is typically 20 to 30% too narrow, by our tests."], "structure": {"cell": {"a": 4.942, "b": 8.392, "c": 7.066, "beta": 109.56}, "sites": [["Li", "2a", 0.1831, 0, 0.1604], ["Sc", "2a", 0.2142, 0.3543, 0.2321], ["P", "2a", 0.2086, 0.0684, 0.5782], ["P", "2a", 0.4044, 0.676, 0.0325], ["O", "2a", 0.0523, 0.5301, 0.3657], ["O", "2a", 0.1377, 0.1522, 0.3765], ["O", "2a", 0.2025, 0.8185, 0.992], ["O", "2a", 0.2419, 0.5192, 0.0145], ["O", "2a", 0.3988, 0.1974, 0.7364], ["O", "2a", 0.3914, 0.9221, 0.5838], ["O", "2a", 0.3966, 0.1762, 0.0912]], "relaxed_in": "r²SCAN", "starting_structure": "a measured one from the Crystallography Open Database"}, "values": {"r²SCAN_gap_without_the_coupling_eV": 5.54, "r²SCAN_gap_with_the_coupling_eV": 5.54, "valence_top_at": "near k = (0.06, 0.02, 0.33)", "conduction_bottom_at": "zone-boundary point k = (0.5, 0, 0)", "valence_spin_splitting_meV": 7, "conduction_spin_splitting_meV": 0, "conduction_spin_splitting_coefficient_α_eV_Å": "under 0.05"}, "ground_state": {"method": "r²SCAN", "program": "dft", "energy_above_hull_meV_per_atom": 0, "magnetic_order": "none"}, "notes_on_the_results": {"notes": ["Without the coupling, neither edge is a threefold level that lies clear of the other bands, so no split-off energy is given.", "Spins at the valence edge: the band's two branches lie 6.6 meV apart. The edge lies 0.152 Å⁻¹ from the zone-boundary point k = (0, 0, 0.5), where time reversal makes them meet, and 9.1 meV higher than the band there. That is more than the splitting, so the edge has been moved by something else, and no linear coefficient describes it.", "Spins at the conduction edge: the band's two branches lie within 1 meV of each other. Near the zone-boundary point k = (0.5, 0, 0) they have no splitting that is linear in k, or one with a coefficient under 0.05 eV Å. The fit gives about 0.005, which is too small to be resolved here."]}, "run_times": {"this_property": ["r²SCAN+SOC single point with band energies (22 atoms, 40 k-points, with a search for the band edges over many further k-points): 70 s on 16 vCPUs (AMD EPYC)."]}}